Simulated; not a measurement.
{"formula": "Mn3SnO8", "space_group": "P2", "property": "magnetic ground state among collinear orders", "method": {"name": "r²SCAN+U (U = 1.7 eV on Mn)", "program": "dft", "known_error": "On oxides and halides with a U in our tests, it told rightly whether a magnet has a net moment or is an antiferromagnet in 158 of 184, missed measured ordered moments by 0.3 μB on average, and gave an order to 10 of 11 that really have none. Its competing phases and elements may have used any of our builds. Put on one zero, their energies agreed within 0.13 meV per atom in nine of ten, but about one magnetic run in fifty ended in another state."}, "notes": ["The moments are spins alone, and a site's is that within a sphere whose radius is about 0.4 of its atom's shortest bond.", "A label such as Mn1 counts that element's sites, in the structure's order.", "The values with spin–orbit coupling rest on a further run, with no atom moved and the spins started along c. All the others leave it out.", "In our tests on oxides, the gap in r²SCAN with a U missed measured ones by 0.5 eV on average, and was about as often too wide as too narrow."], "caution": "Some of these results are doubtful; see the notes after them.", "values": {"magnetic_order": "antiferromagnetic", "kind_of_order_is_decided_in_this_method": true, "net_moment_μB_per_formula_unit": 0.0, "site_moments_μB": {"Mn1": [2.55, -2.55], "Mn2": [2.56, -2.56], "Mn3": [2.6, -2.6], "O2": [0.06, -0.06, 0.0]}, "with_spin_orbit": {"sizes_of_spin_moments_μB": {"Mn": 2.57}}, "without_it_on_the_same_k_points": {"sizes_of_spin_moments_μB": {"Mn": 2.57}}, "list_of_orders": [{"order": "the ground state's order (spins opposed in half of the Mn1–Mn2 pairs at 2.92 Å, half of the Mn1–Mn3 pairs at 3.44 Å, all of the Mn2–Mn3 pairs at 3.44 Å, half of the Mn1–Mn3 pairs at 3.56 Å and all of the Mn1–Mn1 pairs at 5.42 Å)", "energy_meV_per_magnetic_atom": -3.2}, {"order": "spins opposed in half of the Mn1–Mn2 pairs at 2.92 Å, half of the Mn1–Mn3 pairs at 3.44 Å, all of the Mn2–Mn3 pairs at 3.44 Å, half of the Mn1–Mn3 pairs at 3.56 Å and none of the Mn1–Mn1 pairs at 5.42 Å", "energy_meV_per_magnetic_atom": -2.4}, {"order": "spins opposed in none of the Mn1–Mn2 pairs at 2.92 Å, half of the Mn1–Mn3 pairs at 3.44 Å, half of the Mn2–Mn3 pairs at 3.44 Å, half of the Mn1–Mn3 pairs at 3.56 Å and all of the Mn1–Mn1 pairs at 5.42 Å", "energy_meV_per_magnetic_atom": -1.6}, {"order": "spins opposed in all of the Mn1–Mn2 pairs at 2.92 Å, none of the Mn1–Mn3 pairs at 3.44 Å, all of the Mn2–Mn3 pairs at 3.44 Å, all of the Mn1–Mn3 pairs at 3.56 Å and all of the Mn1–Mn1 pairs at 5.42 Å", "energy_meV_per_magnetic_atom": -0.3}, {"order": "parallel spins", "energy_meV_per_magnetic_atom": 0}]}, "structure": {"cell": {"a": 4.418, "b": 5.418, "c": 4.922, "beta": 91.23}, "sites": [["Mn", "1a", 0, 0, 0], ["Mn", "1b", 0, 0.7101, 0.5], ["Mn", "1c", 0.5, 0.5132, 0], ["Sn", "1d", 0.5, 0.1996, 0.5], ["O", "2e", 0.2144, 0.9637, 0.6804], ["O", "2e", 0.2388, 0.7527, 0.1767], ["O", "2e", 0.2601, 0.2527, 0.1504], ["O", "2e", 0.2636, 0.487, 0.6776]], "relaxed_in": "r²SCAN+U (U = 1.7 eV on Mn)", "starting_structure": "a calculated one from the Alexandria database"}, "ground_state": {"method": "r²SCAN+U", "program": "dft", "energy_above_hull_meV_per_atom": 59}, "notes_on_the_results": {"notes": ["By their coarse meshes of k-points, the list's energies can be several meV off.", "Spins are opposed in half of the Mn1–Mn2 pairs at 2.92 Å and in half of the Mn1–Mn3 pairs at 3.44 Å. The spins form alternating (111) layers, 2.8 Å apart.", "This is the lowest state found from 21 collinear starts. The list's distances and energies, per Mn, are from rougher runs with fewer k-points, on the structure relaxed from parallel spins. With the two compared states relaxed and with the full k-points, this state lies 5.0 meV per Mn below parallel spins. The list leaves out further states, from +0.1 up."]}}